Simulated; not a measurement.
{"formula": "Cs2Y2SeS3", "space_group": "P3m1", "property": "Bader charges", "method": {"name": "r²SCAN+rVV10, with Bader's analysis of the density", "program": "our DFT code", "known_error": "In our tests on over 100 crystals, our DFT code's and VASP's mean charges of an element differed by 0.01 e in the median, and by about 0.3 e at most, in perchlorates, where our DFT code's match a calculation with all the electrons."}, "notes": ["A Bader charge is not an oxidation state: in a salt it's usually smaller, and in an alloy it also counts how the atoms share the space.", "Our own script averages the atoms' charges, and gives any maximum of the density on a bond between two like atoms of a non-metal or metalloid to those atoms.", "The remaining notes are on the crystal's structure and ground state.", "The gap in r²SCAN+rVV10 is typically 20 to 30% too narrow, by our tests."], "structure": {"cell": {"a": 4.097, "c": 16.164}, "sites": [["Cs", "1a", 0, 0, 0], ["Cs", "1b", "1/3", "2/3", 0.4927], ["Y", "1c", "2/3", "1/3", 0.2462], ["Y", "1c", "2/3", "1/3", 0.7538], ["Se", "1a", 0, 0, 0.6541], ["S", "1a", 0, 0, 0.336], ["S", "1b", "1/3", "2/3", 0.156], ["S", "1b", "1/3", "2/3", 0.8432]], "relaxed_in": "r²SCAN+rVV10", "starting_structure": "a calculated one from the Open Quantum Materials Database"}, "values": {"mean_charges_e": {"Cs": 0.78, "Y": 2.03, "Se": -1.36, "S": -1.42}, "mean_basin_volumes_Å3": {"Cs": 35.3, "Y": 14.9, "Se": 36.1, "S": 32.9}}, "ground_state": {"method": "r²SCAN+rVV10", "program": "our DFT code", "energy_above_hull_meV_per_atom": 3, "magnetic_order": "none"}, "run_times": {"this_property": ["Our DFT code, r²SCAN+rVV10 single point with Bader charges (8 atoms, 225 k-points): 40 s on 4 vCPUs (Intel Xeon)."]}}